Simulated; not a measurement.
{"formula": "CaB5O8(OH)·H2O", "space_group": "P2_1/c", "property": "point defect", "of": {"defect": "H vacancy", "site": ["H", "4e", 0.374, 0.0519, 0.1571]}, "method": {"name": "r²SCAN+rVV10 supercell at one k-point, searched from several starting structures in PBEsol, corrected for its size, and set against HSE06's band edges", "program": "VASP 6.6.1, with our DFT code for the band edges and the permittivity, and pydefect 0.10.1 for the correction"}, "notes": ["Charges from +1 to −1 were calculated, in a supercell of 228 atoms whose images lie 11.2 Å apart. There, at one mean-value k-point, away from Γ, VASP relaxed nine defect structures with PBEsol, and then, with r²SCAN+rVV10, the best at each charge that the defect held. A relaxation stops, often at its first step in the second functional, once it is predicted to gain under 4 meV more in the first or 8 meV in the second, and that gain is counted. One that runs out of steps may have up to 50 meV left. The size correction (after Kumagai and Oba) uses a static permittivity of 6.0 to 8.0 by axis. Of three sites it is on the one that is lowest at a charge of −1, by 0.01 and 0.02 eV in PBEsol. Its other charges were started only there, and on another site its levels may differ.", "The remaining notes are on the crystal's structure and ground state.", "The gap in r²SCAN+rVV10 is typically 20 to 30% too narrow, by our tests."], "caution": "Some of these results are doubtful; see the notes after them.", "structure": {"cell": {"a": 6.511, "b": 19.355, "c": 6.513, "beta": 119.4}, "sites": [["Ca", "4e", 0.1813, 0.1933, 0.0414], ["H", "4e", 0.1213, 0.0391, -0.0542], ["H", "4e", 0.1764, 0.5426, 0.093], ["H", "4e", 0.374, 0.0519, 0.1571], ["B", "4e", 0.0872, 0.155, 0.551], ["B", "4e", 0.2222, 0.6841, 0.3487], ["B", "4e", 0.3229, 0.6716, 0.0417], ["B", "4e", 0.3239, 0.0491, 0.6478], ["B", "4e", 0.4866, 0.6599, 0.7685], ["O", "4e", 0.0099, 0.1912, 0.3204], ["O", "4e", 0.0921, 0.6659, 0.8764], ["O", "4e", 0.1082, 0.0813, 0.5249], ["O", "4e", 0.2149, 0.0718, 0.0677], ["O", "4e", 0.2724, 0.6905, 0.5745], ["O", "4e", 0.3, 0.1884, 0.7257], ["O", "4e", 0.3337, 0.5217, 0.1632], ["O", "4e", 0.3902, 0.6721, 0.282], ["O", "4e", 0.4733, 0.5855, 0.7393], ["O", "4e", 0.5023, 0.6781, 0.9968]], "relaxed_in": "r²SCAN+rVV10", "starting_structure": "a measured one from the Crystallography Open Database"}, "values": {"stable_charges": null, "transition_levels": null, "formation_energy_with_fermi_level_at_valence_band_top_eV": null, "formation_energy_with_fermi_level_in_mid_gap_eV": null}, "ground_state": {"method": "r²SCAN+rVV10", "program": "our DFT code", "energy_above_hull_meV_per_atom": 8, "magnetic_order": "none"}, "notes_on_the_results": {"notes": ["The band edges are HSE06's, by our DFT code, 7.3 eV apart. Aligned by the mean electrostatic potential, HSE06's valence-band top lies 0.82 eV below r²SCAN+rVV10's, and its conduction-band bottom 0.46 eV above r²SCAN+rVV10's, whose gap is 6.04 eV with the supercell's settings. Unless it is said below, a deep level stays put while those edges move, so its depth changes by that edge's shift.", "The defect's levels aren't settled, since at a charge of +1 a run didn't finish or didn't settle.", "The study goes on without counting those runs of the defect, so none of the numbers below is settled. As the Fermi level rises through the gap, the defect's charge goes from 0 to −1. (0/−1) lies 2.36 eV above the valence-band top and 4.97 eV below the conduction-band bottom. A missing state could only deepen the acceptor level.", "At a charge of −1, one H atom nearby moves 1.1 Å, to lie between two empty sites, and then has 1 O at 0.97 Å, while one other H atom moves 0.9 Å towards the site. At a charge of 0, with one unpaired electron and 94% of the atoms' spin on one O, one H atom nearby moves 1.6 Å, into the empty site (so that the vacancy is then on that atom's site), and then has 1 O at 1.00 Å.", "Formation energy, not settled: 0.67 eV with the Fermi level in mid-gap (1.98 eV at the valence-band top and −2.99 eV at the conduction-band bottom), under the conditions of growth that favour the defect most, with a chemical potential, counted from the element at 0 K, of −1.09 eV for H, in equilibrium with O₂ gas at 1000 K and 1 bar, solid CaB₄O₇ from the Materials Project, solid CaB₃O₄(OH)₃ from the Materials Project and solid Ca₂B₁₀O₁₆[B(OH)₃](OH)₂·H₂O. Under the conditions that favour it least, it costs 0.38 eV more. Where the energy is below zero, the defect would form until it had moved the Fermi level. These energies put the crystal 8 meV per atom above its competing phases of other formulas, which is within the functional's error, so it is taken as level with them, which narrows the chemical potentials' range or fixes them.", "At a charge of 0 the defect can capture an electron from the conduction-band bottom, which frees 4.97 eV. Its luminescence isn't settled, since its levels aren't, so these numbers are only for information. The atoms then move, by 7.0 amu^½ Å in mass-weighted distance, and give 1.63 eV to phonons, so the emission peaks at 3.34 eV. Of that relaxation, 0.36 eV is the correction for the cell's size, mostly for the ions' polarisation beyond it. The motion and its forces are only those within the cell. By the forces that set off that motion, the phonons' mean energy is 106 meV, and so the Huang–Rhys factor is 15. That makes the band 0.98 eV wide at half its height in the cold, and 0.99 eV at 300 K. The two states' parabolas cross 1.7 eV up, which is the classical barrier to capture without light. Any error in HSE06's gap passes into these energies.", "At a charge of +1 at least one starting structure didn't settle, or rearranged the whole cell, and is left out.", "At a charge of 0 the vacancy has moved from the site that is named to a neighbouring one, which may be of another kind. Only the nearest neighbours are listed, so longer bonds may be left out."], "on_the_method": {"known_error": "This sort of defect wasn't checked systematically, but donors' levels deeper than 0.1 eV were 0.4 eV from measured ones on average, and anion vacancies' 0.6 eV; formation energies were 0.5 eV off for Schottky and Frenkel pairs, nearly all in halides, and a like calculation of neutral oxygen vacancies was 0.8 eV off."}}, "run_times": {"this_property": ["Our DFT code, r²SCAN single point, 2 runs (76 atoms): 13 s (12 k-points) and 36 s (72 k-points) on 16 vCPUs (AMD EPYC).", "Our DFT code, r²SCAN single point with band energies, 4 runs (76 atoms): from 15 s (12 k-points, bands at 10 k-points) to 41 s (12 k-points, bands at 54 k-points) on 16 vCPUs (AMD EPYC), summing to 97 s.", "Our DFT code, HSE06 single point with band energies (76 atoms, 9 k-points, bands at 1 k-point): 2.4 min on 32 vCPUs (AMD EPYC).", "Our DFT code, r²SCAN DFPT Γ-point phonons, permittivity and Born charges with their ground state (76 atoms, 12 k-points, further k-points of its own for the field's response): 4.3 min on 16 vCPUs (AMD EPYC).", "pydefect, finite-size charge corrections, 9 runs: 2 to 4 s each on 4 vCPUs, summing to 29 s.", "Its runs, timed or not, include those on the perfect crystal, and any on an element, but not those behind its hull of competing phases."]}}